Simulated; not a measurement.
{"formula": "TiIn2", "space_group": "P4/mmm", "property": "magnetic moments under pressure", "method": {"name": "r²SCAN, from cells of slightly less and more volume with the shape and atoms relaxed, at 0 K", "program": "dft", "known_error": "In our tests of r²SCAN on three strongly magnetic metals, the net moment's fall with pressure was within 12% of the measured one in two of them, but three times too small in YFe₂, and in 29 crystals whose d ln m/d ln V was 1 or more, another meta-GGA found no magnetic order in half, and typically differed by a factor of two in the rest."}, "notes": ["The remaining notes are on the crystal's structure and ground state.", "r²SCAN can give a metal moments that are too large, or that the real one lacks, and can choose the wrong order."], "structure": {"cell": {"a": 3.037, "c": 7.106}, "sites": [["Ti", "1a", 0, 0, 0], ["In", "2h", 0.5, 0.5, 0.2982]], "relaxed_in": "r²SCAN", "starting_structure": "a calculated one from the Alexandria database"}, "values": {"log_moment_slope_with_log_volume": 1.08, "hydrostatic_bulk_modulus_GPa": 73.3}, "ground_state": {"method": "r²SCAN", "program": "dft", "energy_above_hull_meV_per_atom": 62, "magnetic_order": "ferromagnetic"}, "notes_on_the_results": {"notes": ["With 2% less and more volume (steps of 0.02 in ln V), and the shape and atoms relaxed, in the same magnetic order, the pressure changes by +1.54 and −1.39 GPa, which is a bulk modulus of 73.3 GPa. Each 1% of volume changes a by 0.41% and c by 0.18%.", "The integral of the spin density's size, which is 0.45 μB per atom, changes by −2.14% when squeezed and by +2.18% when stretched, so d ln m/d ln V is 1.08. The net moment changes by −0.027 and +0.027 μB per formula unit."]}, "run_times": {"this_property": ["r²SCAN relaxation in a fixed cell, 5 runs (3 atoms, 3,240 k-points, spin-polarised): from 6 s (1 step) to 13 s (3 steps) on 16 vCPUs (AMD EPYC), summing to 50 s."]}}